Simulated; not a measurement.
{"formula": "Sr2YInS5", "space_group": "Cmc2_1", "property": "Pockels effect", "method": {"name": "r²SCAN perturbation theory for χ⁽²⁾, the Raman tensors, the Born charges and the vibrations at Γ, in a clamped cell at 0 K and at low optical frequency", "program": "The DFT code, with our own scripts for combining those by Veithen, Gonze and Ghosez's formula", "known_error": "The error of these figures isn't known, since our tests against measurement counted no such run."}, "notes": ["The remaining notes are on the crystal's structure and ground state.", "The gap in r²SCAN is typically 20 to 30% too narrow, by our tests."], "caution": "Some of these results are doubtful; see the notes after them.", "structure": {"cell": {"a": 4.039, "b": 17.176, "c": 12.698}, "sites": [["Sr", "4a", 0, 0.1121, 0], ["Sr", "4a", 0, 0.1388, 0.3823], ["Y", "4a", 0, 0.2134, 0.6734], ["In", "4a", 0, 0.4722, 0.2364], ["S", "4a", 0, 0.052, 0.6291], ["S", "4a", 0, 0.2846, 0.0284], ["S", "4a", 0, 0.3162, 0.3161], ["S", "4a", 0, 0.3691, 0.6879], ["S", "4a", 0, 0.4918, 0.9191]], "relaxed_in": "r²SCAN", "starting_structure": "a calculated one from the Alexandria database"}, "values": {"largest_r_pm_per_V": null, "largest_n3r_pm_per_V": null, "largest_n3r_over_the_permittivity_along_the_field_pm_per_V": null}, "ground_state": {"method": "r²SCAN", "program": "dft", "energy_above_hull_meV_per_atom": 14, "magnetic_order": "none"}, "notes_on_the_results": {"notes": ["This run failed a check, so its figures are only in these notes, as calculated, and aren't given as values. The polar vibrations' springs are so weak, above all that of the one at 15 cm⁻¹, that an error of 0.06 eV/Å² in the force constants could change the result by more than a quarter. That vibration's kinetic energy is 74% In and 17% Sr.", "The electrons' response keeps r²SCAN's own gap, which is about 2.3 eV on its k-mesh, though a mesh can miss the band edges. The cell is clamped, as above its acoustic resonances, so the part that a piezoelectric strain adds is left out.", "r in pm/V, with its electrons' and its ions' parts in brackets, and x, y and z along a, b and c: r₁₃ = +5.59 (+1.09, +4.50), r₂₃ = +3.66 (−0.03, +3.69), r₃₃ = +1.48 (−0.50, +1.98), r₅₁ = +1.31 (+1.12, +0.19), r₄₂ = −0.77 (−0.03, −0.73), and symmetry gives the rest.", "The largest coefficient for any polarisation of the light and direction of the field is 5.59 pm/V, for light polarised along a and a field along c. The clamped permittivity along that field is 22.0.", "Of that coefficient, taken as positive, the electrons give +1.09 pm/V and the ions +4.50. The ions' largest parts come from the vibrations at 15 cm⁻¹ (+4.21 pm/V, with its kinetic energy 74% on In and 17% on Sr) and 279 cm⁻¹ (−0.70 pm/V, with 86% on S and 11% on In). With the force constants stiffer by an assumed error of 0.06 eV/Å², the largest r would be about 3.85 pm/V. With them as much softer, it could change far more.", "The electrons' refractive index n at low frequency is 2.352 for light polarised along a, 2.355 along b and 2.319 along c. A field E changes the refractive index n by −n³rE/2.", "The product n³r reaches 72.7 pm/V, for about the same light and field as r.", "The ratio of n³r to the clamped permittivity along the field reaches 3.31 pm/V, for about the same light and field as r."]}, "run_times": {"this_property": ["r²SCAN DFPT Raman tensors and χ⁽²⁾ with their ground state (18 atoms, 24 k-points, 162-point k-mesh for the density and further k-points of its own for the field's response): 7.9 min on 16 vCPUs (Intel Xeon).", "r²SCAN DFPT Γ-point phonons, permittivity and Born charges with their ground state (18 atoms, 40 k-points, further k-points of its own for the field's response): 72 s on 16 vCPUs (AMD EPYC).", "r²SCAN DFPT Γ-point phonons with their ground state (18 atoms, 144 k-points): 4.6 min on 16 vCPUs (Intel Xeon).", "Together these used 3.6 vCPU-hours."]}}